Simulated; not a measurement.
{"formula": "Ce2Np2N7", "space_group": "Fd-3m", "property": "electric field gradients and quadrupole couplings", "method": {"name": "r²SCAN", "program": "dft", "known_error": "In our tests on 74 crystals, none a known magnet or with a U, 83 quadrupole couplings lay typically 10% from the measured ones, but small ones can be far off, and in four salts with nearly degenerate d orbitals Fe's Mössbauer splittings were mostly 1.6 to 3 times too large."}, "notes": ["The gradients are for atoms at rest. Vzz is the tensor's principal value of largest size. A coupling is the size of eQVzz/h, for the isotope's tabulated quadrupole moment Q (Stone, IAEA, INDC(NDS)-0833, 2021). A site's number counts its element's sites in the structure's order.", "Spin–orbit coupling is left out, which can move the gradients at and beside Ce and Np. In our tests it moved some heavy elements' by next to nothing, and Bi's in Bi₂Se₃ by over half.", "The remaining notes are on the crystal's structure and ground state.", "A partly filled 5f shell has several states in r²SCAN, and a calculation can end in one that is up to 0.1 eV per atom above the lowest, with another gap and another ranking of the magnetic orders.", "The ground state's moments on neptunium are the spins alone, without the orbital moments that spin–orbit coupling brings. The real moments on neptunium, and their order, may be quite different, or they may vanish.", "r²SCAN puts the filled 5f levels of neptunium too high and the empty ones too low, so the real gap may be much wider than r²SCAN's.", "The ground state's two gaps alone don't show whether spin–orbit coupling has inverted the bands.", "With spin–orbit coupling a gap in r²SCAN is usually too narrow, unless the bands are inverted, so it needn't be nearer the real one than the gap without.", "r²SCAN can choose the wrong magnetic order, or give one to a crystal that really has none."], "caution": "Some of these results are doubtful; see the notes after them.", "structure": {"origin_choice": 2, "cell": {"a": 10.711}, "sites": [["Ce", "16c", 0, 0, 0], ["Np", "16d", 0.5, 0.5, 0.5], ["N", "8a", 0.125, 0.125, 0.125], ["N", "48f", 0.4133, 0.125, 0.125]], "relaxed_in": "r²SCAN", "starting_structure": "a calculated one from the Alexandria database"}, "values": {"sites": {"Ce": {"Vzz_1e21_V_per_m2": null}, "Np": {"Vzz_1e21_V_per_m2": null}, "N1": {"Vzz_1e21_V_per_m2": 0.065, "asymmetry": 0.84, "Vzz_axis": "along ⟨110⟩", "isotope": "14N", "quadrupole_coupling_size_MHz": 0.032, "highest_NQR_line_MHz": 0.031}, "N2": {"Vzz_1e21_V_per_m2": 0.52, "asymmetry": 0.77, "isotope": "14N", "quadrupole_coupling_size_MHz": 0.256, "highest_NQR_line_MHz": 0.241}}}, "ground_state": {"method": "r²SCAN", "program": "dft", "energy_above_hull_meV_per_atom": 11, "magnetic_order": "ferromagnetic"}, "notes_on_the_results": {"notes": ["In 10²¹ V/m², Vzz comes out as −12.7 (asymmetry 0.02) at Ce and +48.2 (asymmetry 0.21) at Np. That isn't given as a value, since the f shell may be partly filled, and this calculation can't be relied on for which of its orbitals are filled.", "By Löwdin's projections, N1's p orbital along the axis of Vzz holds 1.32 electrons, and the two across it 1.32 each on average; N2's p orbital along the axis of Vzz holds 1.29 electrons, and the two across it 1.28 each on average. These counts move charge from anions to cations, so they compare only between sites with like neighbours, and to about 0.03 electron. In our tests an imbalance of under 0.2 electron followed the gradient poorly.", "The structure's symmetry would allow no gradient at N1, but the calculated crystal lies slightly off that symmetry, by too little to be shown.", "The gradients are those of the magnetic state, whose order, uneven filling of the orbitals or slight distortion can give a site a gradient or an asymmetry that the structure's symmetry forbids. Where it makes a site's atoms differ, the largest is given. Vzz runs from +0.34 to +0.52 at N2, from −12.7 to −10.7 at Ce and from +45.2 to +48.2 at Np. An NQR line leaves out the hyperfine field of that order, which would split it.", "Where the asymmetry is near 1, Vzz's sign and axis say little.", "The remaining notes are on the crystal's structure and ground state.", "In its magnetic order, a distortion strains the crystal by up to 0.6% and shifts atoms by up to 0.03 Å, which is averaged out in the structure that is given."]}, "run_times": {"this_property": ["r²SCAN single point with electric field gradients (22 atoms, 5×5×5 k-mesh, spin-polarised): 41 s on 16 vCPUs (AMD EPYC).", "r²SCAN single point (22 atoms, 5×5×5 k-mesh, spin-polarised): 97 s on 16 vCPUs (Intel Xeon).", "Together these used 37 vCPU-minutes."]}}